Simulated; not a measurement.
{"formula": "C2H7N", "space_group": "P2_1/c", "property": "electric field gradients and quadrupole couplings", "method": {"name": "r²SCAN+rVV10", "program": "dft", "known_error": "In our tests on 74 crystals, 83 quadrupole couplings of various elements lay typically 10% from the measured ones, and within 25% four times in five, though small ones can be far off."}, "notes": ["The gradients are for atoms at rest. Vzz is the tensor's principal value of largest size. A coupling is the size of eQVzz/h, for the isotope's tabulated quadrupole moment Q (Stone, IAEA, INDC(NDS)-0833, 2021). A site's number counts its element's sites in the structure's order.", "Our tests had no ²H, and no ¹⁴N in a molecule. Where water or a CH₃, NH₃ or NH₄ group turns, a measured coupling is an average, and can be far smaller.", "The remaining notes are on the crystal's structure and ground state.", "In a crystal of molecules, the gap in r²SCAN+rVV10 was typically 35 to 45% narrower than by G₀W₀ in our tests."], "values": {"sites": {"C1": {"Vzz_1e21_V_per_m2": 0.31, "asymmetry": 0.52}, "C2": {"Vzz_1e21_V_per_m2": 1.98, "asymmetry": 0.34}, "H1": {"Vzz_1e21_V_per_m2": 2.8, "asymmetry": 0.02, "isotope": "2H", "quadrupole_coupling_size_MHz": 0.193, "highest_NQR_line_MHz": 0.146}, "H2": {"Vzz_1e21_V_per_m2": 2.7, "asymmetry": 0.04, "isotope": "2H", "quadrupole_coupling_size_MHz": 0.187, "highest_NQR_line_MHz": 0.142}, "H3": {"Vzz_1e21_V_per_m2": 2.79, "asymmetry": 0.02, "isotope": "2H", "quadrupole_coupling_size_MHz": 0.192, "highest_NQR_line_MHz": 0.145}, "H4": {"Vzz_1e21_V_per_m2": 2.72, "asymmetry": 0.05, "isotope": "2H", "quadrupole_coupling_size_MHz": 0.188, "highest_NQR_line_MHz": 0.144}, "H5": {"Vzz_1e21_V_per_m2": 2.75, "asymmetry": 0.02, "isotope": "2H", "quadrupole_coupling_size_MHz": 0.19, "highest_NQR_line_MHz": 0.143}, "H6": {"Vzz_1e21_V_per_m2": 3.58, "asymmetry": 0.13, "isotope": "2H", "quadrupole_coupling_size_MHz": 0.247, "highest_NQR_line_MHz": 0.194}, "H7": {"Vzz_1e21_V_per_m2": 3.11, "asymmetry": 0.14, "isotope": "2H", "quadrupole_coupling_size_MHz": 0.215, "highest_NQR_line_MHz": 0.169}, "N": {"Vzz_1e21_V_per_m2": -8.83, "asymmetry": 0.29, "Vzz_axis": "at 69° to the line to its nearest atom, an H", "isotope": "14N", "quadrupole_coupling_size_MHz": 4.36, "highest_NQR_line_MHz": 3.59}}}, "structure": {"cell": {"a": 8.744, "b": 5.023, "c": 7.135, "beta": 114.27}, "sites": [["C", "4e", 0.1958, 0.1213, 0.2832], ["C", "4e", 0.2357, 0.6225, 0.6843], ["H", "4e", 0.0676, 0.1911, 0.1946], ["H", "4e", 0.1477, 0.7165, 0.1727], ["H", "4e", 0.2096, 0.0758, 0.4391], ["H", "4e", 0.2166, 0.5745, 0.5266], ["H", "4e", 0.2814, 0.2157, 0.7922], ["H", "4e", 0.4304, 0.7558, 0.9418], ["H", "4e", 0.4879, 0.5746, 0.7927], ["N", "4e", 0.4073, 0.7233, 0.7917]], "relaxed_in": "r²SCAN+rVV10", "starting_structure": "a measured one from the Crystallography Open Database"}, "ground_state": {"method": "r²SCAN+rVV10", "program": "dft", "energy_above_hull_meV_per_atom": 60, "magnetic_order": "none"}, "notes_on_the_results": {"notes": ["By Löwdin's projections, N's p orbital along the axis of Vzz holds 1.74 electrons, and the two across it 1.25 each on average. These counts move charge from anions to cations, so they compare only between sites with like neighbours, and to about 0.03 electron. In our tests such counts followed large changes of a gradient, but not always those of about 10%.", "The remaining notes are on the crystal's structure and ground state.", "Its volume ends 11% smaller than in the measured structure from which it began. The calculation leaves out thermal and zero-point expansion."]}, "run_times": {"this_property": ["r²SCAN+rVV10 single point with electric field gradients (40 atoms, 150 k-points): 7 s on 16 vCPUs (AMD EPYC).", "r²SCAN+rVV10 single point (40 atoms, 150 k-points): 12 s on 16 vCPUs (AMD EPYC).", "Together these used 5.1 vCPU-minutes."]}}